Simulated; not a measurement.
{"subject": "Diffusion of one Re adatom on Mo(211)", "series": ["Adatoms on Mo(211), in which the adatom changes", "Re adatoms on metals' bcc (211) faces, in which the substrate's metal changes"], "substrate": "The cell has Mo₈₄ and one adatom, in 10.89 × 13.34 Å at 90°, and is 23.2 Å high. It was cut from the bcc crystal (a = 3.143 Å in r²SCAN+rVV10), with close-packed rows along x, and its lowest 36 atoms are held. The clean slab was relaxed in each semilocal method, also from one random shake, which found nothing lower by over 0.02 eV. No other reconstruction was tried, whatever the real face does.", "method": {"r²SCAN+rVV10": "Plane-wave PAW in the DFT code, with a cutoff of 450 eV (the middle of a smooth one), 3 × 3 k-points centred on Γ, Gaussian smearing of 0.15 eV extrapolated to zero, and a dipole correction. Spin is collinear, with a free moment. Each site and saddle is converged to 0.03 eV/Å on DFT's own forces, and each saddle's DFT curvature along its path is negative or nearly zero, unless a doubt says otherwise. Forces had an SCF tolerance of 1e-6 eV an atom, which is looser than the default. Each energy had the default, and the program's search for lower electronic states. In a magnetic slab that search keeps the order of the slab's moments.", "PBEsol": "Converged in the same way at its own lattice constant (-0.4%), with a cutoff of 420 eV. Its points began at r²SCAN+rVV10's, and it had no search of its own for other sites or paths.", "RPBE": "Converged in the same way at its own lattice constant (+1.0%), with a cutoff of 420 eV. Its points began at r²SCAN+rVV10's, and it had no search of its own for other sites or paths.", "search": "The learned potential PET-MAD-S v1.6.0 and then PET-OMAD-S v1.0.0, corrected to this case's 42 r²SCAN+rVV10 points, proposed the structures. From 9 unlike places it found 1 site and traced 2 paths between sites, and 2 exchanges with one surface atom, of which DFT followed the lowest if it came within about 0.6 eV of the hops. Every energy here is DFT's, but which sites a saddle joins, and the stability of each point in other directions, rest on that corrected potential.", "left_out": "The energies have no zero-point or thermal part, and no spin–orbit coupling. The cell is neutral, and the surface has no defects but those named."}, "known_errors": ["Against 87 measured barriers on flat faces, mostly of metals, r²SCAN+rVV10's median error is 26% (0.08 eV), more often too high than too low, which misses our mark of 20%. Between cases that share an adatom or a substrate and differ by over 0.1 eV, it has the right order in 169 of 186 pairs, with a mean error of 47% of the mean difference. The measurements have errors too, and those of different laboratories sometimes differ severalfold. On the 67 that all three have, the median errors are 25% in r²SCAN+rVV10, 26% in PBEsol and 19% in RPBE.", "Against 26 measured adsorption energies of metal atoms, nearly all on metals, r²SCAN+rVV10's median error is 26% (0.53 eV; always guessing the measured median gives 15%), and it binds too strongly in 21. That misses our mark of 10%.", "A harder search from other starts, begun on another potential, was made for 24 random cases of this sort. It changed none of 31 barriers by over 0.03 eV, and 2 more had a value in only one of the searches. Rearranged structures are only met by chance, and it met one over 0.1 eV below the usual search's lowest in 1 of those cases. In one its lowest site was 1.6 eV (20%) higher.", "In 15 random cases on flat metals, two more layers with a finer k-mesh and more vacuum changed barriers by a mean of 0.01 eV (2% of their mean size) and at most 0.03 eV, and adsorption energies by a mean of 0.04 eV (1% or less of their mean size) and at most 0.14 eV. In 1 case the larger cell gave no barrier. In one more the two cells' lowest sites were unlike structures, 2.8 eV apart.", "In 11 random cases on flat metals, a wider cell changed barriers by a mean of 0.01 eV (3% of their mean size) and at most 0.07 eV, and adsorption energies by a mean of 0.04 eV (1% of their mean size) and at most 0.11 eV. In one more the two cells' lowest sites were unlike structures, 1.1 eV apart."], "meanings": "An adsorption energy is from the clean slab and the free atom, and is negative where the atom binds. A barrier for hopping is the highest saddle on the lowest route that was found from the adatom's lowest site to a copy of it, less that site's energy. A structure counts as rearranged, and not as a site, if an atom of the slab has left its place, or if the adatom lies over 2 Å below where it would touch the slab from above (by covalent radii). In an exchange the adatom takes a surface atom's place, and that atom becomes the adatom. Its barrier also counts from the lowest site.", "doubts": ["Some of these results are doubtful; see the notes after them."], "energies_eV": {"barrier for hopping, in the easiest direction": {"r²SCAN+rVV10": 0.784, "PBEsol": 0.771, "RPBE": 0.738}, "barrier for hopping, in any other direction": {"r²SCAN+rVV10": 2.391, "PBEsol": 2.535, "RPBE": 2.154}, "barrier for exchange with a surface atom": {"r²SCAN+rVV10": 1.255, "PBEsol": 1.207, "RPBE": 1.127}, "adsorption energy": {"r²SCAN+rVV10": -6.658, "PBEsol": -7.541, "RPBE": -5.956}, "adsorption energy in the rearranged structure": {"r²SCAN+rVV10": -7.006}}, "agreement_between_methods": ["The barrier for hopping spans 0.046 eV among these 3 methods, or 6% of their mean size.", "The adsorption energy spans 1.585 eV among these 3 methods, or 24% of their mean size.", "Of the easiest hop and exchange, the easiest hop is lower in r²SCAN+rVV10, PBEsol and RPBE.", "They agree on the sign of each energy that more than one of them gives."], "rates_per_second": {"about": "At 25, 100, 250 and 400 °C, for crossing one copy of that saddle from the site that its barrier counts from, by transition-state theory with no tunnelling or recrossing. Every method takes r²SCAN+rVV10's prefactors, which treat the adatom alone, on a held slab, as a quantum harmonic oscillator. The prefactors haven't been checked against measurements, and an error of 0.1 eV in a barrier changes a rate 49-fold at 25 °C and 5.6-fold at 400 °C.", "hopping, in the easiest direction": {"prefactor": "2.3e12, 2.3e12, 2.3e12, 2.3e12 (from vibrations of 1.8, 2.3 and 4.9 THz at the site, and 1.9 and 4.8 THz across the saddle)", "r²SCAN+rVV10": "1.3e-1, 5.8e1, 6.3e4, 3.1e6", "PBEsol": "2.1e-1, 8.8e1, 8.5e4, 3.8e6", "RPBE": "7.6e-1, 2.4e2, 1.8e5, 6.7e6", "fastest_over_slowest": "6, 4.2, 2.8, 2.2"}, "hopping, in any other direction": {"prefactor": "1.5e12, 1.5e12, 1.5e12, 1.5e12 (from vibrations of 1.8, 2.3 and 4.9 THz at the site, and 2.9 and 4.9 THz across the saddle)", "r²SCAN+rVV10": "5.6e-29, 7.4e-21, 1.3e-11, 1.8e-6", "PBEsol": "2.1e-31, 8.4e-23, 5.5e-13, 1.5e-7", "RPBE": "5.7e-25, 1.2e-17, 2.6e-9, 1.1e-4", "fastest_over_slowest": "2.8e6, 1.4e5, 4.7e3, 7.1e2"}, "exchange with a surface atom": {"prefactor": "2.3e12, 2.3e12, 2.3e12, 2.3e12 (assumed to be that for hopping in the easiest direction, so these rates may be tenfold off or more)", "r²SCAN+rVV10": "1.4e-9, 2.5e-5, 1.8e0, 9.1e2", "PBEsol": "9.0e-9, 1.1e-4, 5.3e0, 2.1e3", "RPBE": "2.0e-7, 1.4e-3, 3.1e1, 8.3e3", "fastest_over_slowest": "1.5e2, 54, 17, 9.1"}}, "routes_in_r²SCAN+rVV10": {"barrier for hopping, in the easiest direction": "The route runs along the close-packed rows. On the corrected potential the route has 1 move, of 2.7 Å, and advances by (2.7, 0.0) Å.", "barrier for hopping, in any other direction": "The route runs across the close-packed rows. On the corrected potential the route has 1 move, of 4.5 Å, and advances by (0.0, -4.5) Å.", "barrier for exchange with a surface atom": "On the corrected potential the Mo atom that is pushed out ends 5.0 Å from where the adatom was, across the close-packed rows."}, "sites_and_saddles_in_r²SCAN+rVV10": {"lowest site": {"nearest_neighbours_A": "1 Mo at 2.36, 2 Mo at 2.56", "height_over_the_clean_slab's_outermost_atom_A": 1.05, "most_displaced_atom_of_the_slab": "Mo, by 0.06 Å", "adatom's_Bader_charge_e": -0.68, "adatom's_Hirshfeld_moment_muB": 0.01, "cell's_moment_muB": 0.18, "change_in_the_work_function_eV": 0.01, "atoms_around_the_adatom_A": "Re 0.00 0.00 0.00; Mo 0.92 0.00 -2.18; Mo -0.90 -2.18 -1.00; Mo -0.90 2.18 -1.00; Mo -1.89 0.00 -2.12; Mo 1.83 2.19 -1.02; Mo 1.83 -2.19 -1.02; Mo -0.07 -2.22 -3.42; Mo -0.07 2.22 -3.42"}, "saddle of the hop in the easiest direction": {"energy_over_the_lowest_site_eV": 0.784, "nearest_neighbours_A": "1 Mo at 2.31, 2 Mo at 2.56", "height_over_the_clean_slab's_outermost_atom_A": 1.01, "most_displaced_atom_of_the_slab": "Mo, by 0.19 Å", "adatom's_Bader_charge_e": -0.65, "adatom's_Hirshfeld_moment_muB": 0.34, "cell's_moment_muB": 0.89, "change_in_the_work_function_eV": 0.08, "adatom's_rough_share_of_the_motion_along_the_path": 0.91, "atoms_around_the_adatom_A": "Re 0.00 0.00 0.00; Mo -0.31 0.00 -2.29; Mo 0.69 -2.27 -0.95; Mo 0.69 2.27 -0.95; Mo -2.03 -2.17 -0.99; Mo -2.03 2.17 -0.99; Mo 2.44 0.00 -2.03; Mo -3.02 0.00 -2.08; Mo 3.35 -2.24 -0.98; Mo 3.35 2.24 -0.98"}, "saddle of the hop in another direction": {"energy_over_the_lowest_site_eV": 2.391, "nearest_neighbours_A": "1 Mo at 2.31, 1 Mo at 2.32", "height_over_the_clean_slab's_outermost_atom_A": 1.86, "most_displaced_atom_of_the_slab": "Mo, by 0.12 Å", "adatom's_Bader_charge_e": -0.41, "adatom's_Hirshfeld_moment_muB": 1.23, "cell's_moment_muB": 1.75, "change_in_the_work_function_eV": -0.07, "adatom's_rough_share_of_the_motion_along_the_path": 0.97, "atoms_around_the_adatom_A": "Re 0.00 0.00 0.00; Mo 1.41 0.00 -1.83; Mo -1.49 0.00 -1.78; Mo 0.34 -2.22 -2.94; Mo 0.34 2.22 -2.94; Mo -0.55 0.00 -4.22"}, "saddle of the exchange": {"energy_over_the_lowest_site_eV": 1.255, "nearest_neighbours_A": "1 Mo at 2.34, 1 Mo at 2.44, 1 Mo at 2.55, 1 Mo at 2.80", "height_over_the_clean_slab's_outermost_atom_A": 0.6, "most_displaced_atom_of_the_slab": "Mo, by 1.34 Å, with its neighbours 1 Re at 2.34, 1 Mo at 2.41, 1 Mo at 2.71 Å", "adatom's_Bader_charge_e": -0.62, "adatom's_Hirshfeld_moment_muB": -0.07, "cell's_moment_muB": 0.37, "change_in_the_work_function_eV": -0.04, "adatom's_rough_share_of_the_motion_along_the_path": 0.46, "atoms_around_the_adatom_A": "Re 0.00 0.00 0.00; Mo -0.19 -2.33 0.09; Mo -1.33 1.07 -1.75; Mo 1.56 1.06 -1.72; Mo 2.46 -1.18 -0.60; Mo 0.47 -1.18 -2.82; Mo -2.82 -1.18 -0.65; Mo -0.29 3.23 -0.60; Mo -2.20 -1.19 -3.01; Mo -1.30 -3.44 -1.74; Mo 2.43 3.25 -0.59; Mo 1.54 -3.41 -1.69"}, "end of the exchange": {"nearest_neighbours_A": "1 Mo at 2.51, 1 Mo at 2.61, 1 Mo at 2.64, 1 Mo at 2.65, 1 Mo at 2.73, 1 Mo at 2.85, 1 Mo at 3.00", "height_over_the_clean_slab's_outermost_atom_A": -0.04, "most_displaced_atom_of_the_slab": "Mo, by 2.86 Å, with its neighbours 1 Mo at 2.37, 1 Mo at 2.58, 1 Mo at 2.75 Å", "place": "in the place of the atom that it pushed out", "adatom's_Bader_charge_e": -0.68, "adatom's_Hirshfeld_moment_muB": 0.03, "cell's_moment_muB": 0.74, "change_in_the_work_function_eV": -0.04, "atoms_around_the_adatom_A": "Re 0.00 0.00 0.00; Mo 0.84 0.05 -2.36; Mo -0.92 -2.17 -1.13; Mo 2.64 0.06 0.07; Mo -0.95 2.26 -1.01; Mo -2.73 0.01 0.07; Mo -1.61 -2.06 1.13; Mo 1.78 -2.17 -1.05; Mo -1.91 0.06 -2.34; Mo 1.75 2.26 -1.04"}, "rearranged structure": {"energy_over_the_lowest_site_eV": -0.349, "nearest_neighbours_A": "1 Mo at 2.51, 1 Mo at 2.53, 1 Mo at 2.58, 1 Mo at 2.67, 1 Mo at 2.71, 1 Mo at 2.75, 1 Mo at 2.99", "height_over_the_clean_slab's_outermost_atom_A": -0.04, "most_displaced_atom_of_the_slab": "Mo, by 2.57 Å, with its neighbours 1 Mo at 2.40, 1 Re at 2.53, 1 Mo at 2.69 Å", "adatom's_Bader_charge_e": -0.75, "adatom's_Hirshfeld_moment_muB": 0.0, "cell's_moment_muB": 0.33, "change_in_the_work_function_eV": -0.07, "atoms_around_the_adatom_A": "Re 0.00 0.00 0.00; Mo 0.86 0.08 -2.36; Mo 0.96 -2.03 1.16; Mo -0.97 -2.15 -1.03; Mo -2.66 0.10 0.07; Mo -0.93 2.33 -1.03; Mo 2.75 0.06 0.08; Mo -1.89 0.09 -2.32; Mo 1.83 -2.14 -1.07; Mo 1.79 2.28 -1.03"}}, "clean_surface": {"work_function_eV": {"r²SCAN+rVV10": 4.17, "PBEsol": 4.17, "RPBE": 3.91}, "top_layer's_d_band_centre_from_the_Fermi_level_eV": {"r²SCAN+rVV10": {"Mo": -0.21}}, "largest_Hirshfeld_moment_of_an_atom_muB": {"r²SCAN+rVV10": 0.22, "PBEsol": 0.0, "RPBE": 0.0}}, "free_atom": {"moment_muB": {"r²SCAN+rVV10": 5.0, "PBEsol": 5.0, "RPBE": 5.0}}, "notes_on_the_results": {"doubts": ["The search met a structure in which the atom has gone beneath the surface, or displaced or reacted with its atoms, and which is 0.35 eV lower in r²SCAN+rVV10. So any barriers are those of a metastable adatom, and the barrier to that structure, which wasn't calculated, may be lower.", "For the saddle of the hop in the easiest direction and saddle of the exchange, the program warned in r²SCAN+rVV10 that it couldn't confirm the electronic state as the lowest.", "The clean slab is magnetic in r²SCAN+rVV10 (up to 0.22 μB on an atom), but not in PBEsol and RPBE. That magnetism may be an error of the functional, which its values then carry."]}, "run_times": ["r²SCAN+rVV10 relaxation of a bulk metal in the DFT code (1 atoms): 9 s on 8 vCPUs (AMD EPYC).", "r²SCAN+rVV10 relaxation of a clean slab (84 atoms): 2,131 s on 16 vCPUs (AMD EPYC).", "search for sites and paths on the learned potential PET-MAD-S v1.6.0 (85 atoms): 867 s on 8 vCPUs (AMD EPYC).", "r²SCAN+rVV10 single points that steer the search in the DFT code, 6 runs (85 atoms): 30 to 66 s each on one H100.", "search for sites and paths on the learned potential PET-OMAD-S v1.0.0, corrected to the DFT points so far, 4 runs (85 atoms): 115 to 199 s each on 8 vCPUs (AMD EPYC, Intel Xeon).", "r²SCAN+rVV10 points that settle a minimum, and its search for lower states, in the DFT code, 3 runs (85 atoms): 104 to 120 s each on one H100.", "r²SCAN+rVV10 points that settle a saddle, and its search for lower states, in the DFT code, 3 runs (85 atoms): 140 to 325 s each on one H100.", "r²SCAN+rVV10 single point of a clean slab, with the search for lower states, in the DFT code (84 atoms): 2,612 s on 16 vCPUs (AMD EPYC).", "r²SCAN+rVV10 states of a free atom in the DFT code (1 atoms): 34 s on 8 vCPUs (AMD EPYC).", "r²SCAN+rVV10 single points for the adatom's vibrations in the DFT code, 3 runs (85 atoms): 66 to 76 s each on one H100.", "PBEsol relaxation of a bulk metal in the DFT code (1 atoms): 7 s on 8 vCPUs (AMD EPYC).", "PBEsol relaxation of a clean slab, 2 runs (84 atoms): 53 to 301 s each on 16 vCPUs (AMD EPYC).", "PBEsol single point of a clean slab, with the search for lower states, in the DFT code (84 atoms): 290 s on 16 vCPUs (AMD EPYC).", "PBEsol states of a free atom in the DFT code (1 atoms): 11 s on 8 vCPUs (AMD EPYC).", "PBEsol points that settle a minimum, and its search for lower states, in the DFT code (85 atoms): 52 s on one H100.", "PBEsol points that settle a saddle, and its search for lower states, in the DFT code, 3 runs (85 atoms): 47 to 58 s each on one H100.", "RPBE relaxation of a bulk metal in the DFT code (1 atoms): 7 s on 8 vCPUs (AMD EPYC).", "RPBE relaxation of a clean slab, 2 runs (84 atoms): 43 to 375 s each on 16 vCPUs (AMD EPYC).", "RPBE single point of a clean slab, with the search for lower states, in the DFT code (84 atoms): 322 s on 16 vCPUs (AMD EPYC).", "RPBE states of a free atom in the DFT code (1 atoms): 10 s on 8 vCPUs (AMD EPYC).", "RPBE points that settle a minimum, and its search for lower states, in the DFT code (85 atoms): 43 s on one H100.", "RPBE points that settle a saddle, and its search for lower states, in the DFT code, 3 runs (85 atoms): 40 to 70 s each on one H100."]}